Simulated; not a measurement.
{"formula": "Ti8C4ON3", "space_group": "R-3m", "property": "optical response and colour of a metal", "method": {"name": "r²SCAN", "program": "dft", "known_error": "In our tests on 21 metals, its reflectance near 633 nm missed the measured one by 4 percentage points in the median, but by 19 to 28 in copper, TiN and AuAl₂, and in an earlier test by 38 in VN."}, "notes": ["The spectrum is that of independent particles, without local fields or spin–orbit coupling. The free electrons' damping isn't calculated, but taken as 0.1 eV. The transitions between bands are smeared by 0.1 eV, and their lifetimes, which would smooth peaks and dips, are left out.", "A reflectance is a flat surface's at normal incidence, and the colour is that of its mirror reflection in daylight. They and ε are means over polarisations. The film is free-standing and has that mean ε, and the sunlight is AM1.5G. The sphere is far smaller than the wavelength, and a value for a range is a mean over photon energy. The dip is the lowest clear local minimum from 390 to 750 nm, and its place is only rough.", "The lowest plasmon is taken as the first energy at which ε₁ rises through zero with an ε₂ under 2, or under 5 if that zero is sharp. The strongest peak of energy loss can lie far higher. Over 8 eV ε₁ often grazes zero, so the plasmon can be many eV wide, and another zero could have counted. Its energy hasn't been tested against measurement."], "values": {"unscreened_plasma_energy_of_free_electrons_eV": 5.3, "least_unscreened_plasma_energy_over_polarisations_eV": 4.65, "polarisation_of_plasmon_and_onset": "across c", "lowest_plasmon_eV": 12.21, "interband_onset_eV": null, "reflectance_percent": {"450 nm": 33, "550 nm": 29, "633 nm": 32, "650 nm": 35}, "permittivity_at_633_nm": {"ε1": 0.49, "ε2": 6.1}, "dip_in_reflectance": {"wavelength_nm": 550, "reflectance_percent": 29}, "interband_ε2": {"0.5 eV": 39, "0.75 eV": 15, "1 eV": 17, "1.25 eV": 12, "1.5 eV": 7.9, "2 eV": 5.8, "3 eV": 9.3, "5 eV": 9.3}, "colour_CIELAB": {"L*": 61, "a*": 4, "b*": -4, "C*": 6}, "sunlight_absorbed_by_an_opaque_piece_percent": 45, "daylight_through_a_10_nm_film_percent": 52, "width_of_hyperbolic_range_eV": 0.0, "absorption_of_a_small_sphere_in_water_um2_per_um3": {"400 to 700 nm": 18, "700 to 1350 nm": 11}, "mean_interband_ε2_from_800_to_2500_nm": 16}, "structure": {"cell": {"a": 6.046, "c": 14.905}, "sites": [["Ti", "6c", 0, 0, 0.2507], ["Ti", "18h", 0.1634, 0.8366, 0.0805], ["C", "3a", 0, 0, 0], ["C", "9e", 0.5, 0, 0], ["O", "3b", 0, 0, 0.5], ["N", "9d", 0.5, 0, 0.5]], "relaxed_in": "r²SCAN", "starting_structure": "a calculated one from the Alexandria database"}, "ground_state": {"method": "r²SCAN", "program": "dft", "energy_above_hull_meV_per_atom": 8, "magnetic_order": "none"}, "notes_on_the_results": {"notes": ["The free electrons' plasma energy is 5.30 eV (5.6 across c and 4.6 along c). The plasmon is given for light polarised across c, where the crystal conducts best. That polarisation's ε₁ first rises through zero at 1.94 eV, but with an ε₂ of 5.4 that is too damped to count as a plasmon. The lowest zero that is sharp, or has little loss, is the plasmon at 12.21 eV.", "Up to 8 eV, the mean ε₂ of the transitions between bands has a local peak of 12 at 3.6 eV. For light polarised across c, the ε₂ of the transitions between bands is already over 1 at 0.3 eV, the lowest energy that is looked at, so no onset is given. A clear window, in which it stays under 1 just above the plasmon, is looked for only where the plasmon lies under 5 eV.", "At 633 nm, depending on the polarisation, it reflects 31% across c and 34% along c, a contrast of 3 points.", "Between 0.5 and 5 eV, a small sphere of it in water absorbs with its most prominent peak at 1.77 eV, where its cross-section for each volume is 32 μm² per μm³ and ε is −3.1 + 5.3i for the polarisation that absorbs most. The sphere's plasmon needs ε₁ near −3.5 and a small ε₂.", "From 5.98 eV to 6.32 eV, ε₁ is negative for one polarisation and positive for another, and that is the widest of several such stretches. But to count as hyperbolic it has to be larger in size than ε₂ in both, and no such range is 0.05 eV wide. Within that stretch it comes nearest at 6.23 eV, where ε is −0.30 + 9.9i across c and 0.26 + 8.9i along c."]}, "run_times": {"this_property": ["r²SCAN single point with independent-particle optics (16 atoms, 7×7×7 k-mesh, 164 bands, k·p interpolation between the k-points): 1.7 min on 4 vCPUs (AMD EPYC)."]}}